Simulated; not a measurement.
{"formula": "Ba2ScWO6", "space_group": "C2/m", "property": "refractive index and optical absorption", "method": {"name": "r²SCAN+U by independent particles, moved to HSE06's gap, without excitons, local fields, phonons or spin–orbit coupling", "program": "dft", "known_error": "We have no test on magnets, and in our tests on 54 other crystals with direct gaps over 1.2 eV, it missed the refractive index measured below the gap by 3% on average."}, "notes": ["In a magnet one shift for all transitions is crude, and those within an ion's own shell, which colour many such crystals, are missing. If p, d or f levels of W form a band edge, spin–orbit coupling mixes them, which can brighten a weak or forbidden transition, though not one that parity forbids, and can shrink the spread between polarisations.", "Spin–orbit coupling, which is left out, may change the gap and this spectrum.", "The onsets share the error of HSE06's gap. In our one test on a magnet of a 4d or 5d metal HSE06's gap was about 2 eV wider than the measured one, and in 44 magnetic insulators of 3d metals it missed by 0.7 eV on average.", "The remaining notes are on the crystal's structure and ground state.", "The gap in r²SCAN+U may be too narrow, but a U on Mo or W can also open a gap in a crystal that is really a metal.", "The magnetic orders were compared without spin–orbit coupling, which is strong on W, and can change which is lowest.", "r²SCAN+U can choose the wrong magnetic order, or give one to a crystal that really has none.", "A U can give moments to a compound with one d electron that really has none, as it does the metal SrVO₃, and VO₂, whose ions really pair.", "With a U, an order of the d orbitals can distort a crystal far more than it really does."], "caution": "Some of these results are doubtful; see the notes after them.", "structure": {"cell": {"a": 10.175, "b": 5.934, "c": 10.236, "beta": 110.06}, "sites": [["Ba", "4i", 0.1291, 0, 0.392], ["Ba", "4i", 0.2841, 0, 0.8444], ["Sc", "4i", 0.4051, 0, 0.2174], ["W", "2a", 0, 0, 0], ["W", "2d", 0, 0.5, 0.5], ["O", "4i", 0.1873, 0, 0.1293], ["O", "4i", 0.389, 0, 0.6271], ["O", "8j", 0.0549, 0.2417, 0.8898], ["O", "8j", 0.1197, 0.2682, 0.6202]], "relaxed_in": "r²SCAN+U (U = 3 eV on W)", "starting_structure": "a calculated one from the Alexandria database"}, "values": {"refractive_index_at_long_wavelengths": 2.22, "electronic_permittivity": 4.94, "refractive_index_at_589_nm": 2.31, "refractive_index_at_589_nm_by_polarisation": {"along b": 2.21, "at 9° from a": 2.34, "nearly perpendicular to the ab plane": 2.37}, "birefringence_at_long_wavelengths": 0.117, "birefringence_at_589_nm": 0.154, "abbe_number": null, "onset_of_direct_absorption_at_1_per_μm_eV": 1.32, "onset_above_band_gap_eV": 0.24, "onset_of_direct_absorption_at_10_per_μm_eV": 3.35, "direct_absorption_at_589_nm_per_μm": 4.1, "efficiency_of_an_ideal_solar_cell_0.5_μm_thick_by_direct_absorption_percent": 20.3}, "ground_state": {"method": "r²SCAN+U", "program": "dft", "energy_above_hull_meV_per_atom": 83, "magnetic_order": "antiferromagnetic"}, "notes_on_the_results": {"notes": ["Every transition is moved down by 0.07 eV, which makes the least direct gap 1.11 eV, as in HSE06. The band gap in HSE06 is 1.08 eV, and without phonons nothing is absorbed between the two.", "The transition across r²SCAN+U's least direct gap is forbidden or nearly so: its Kane energy 2|p|²/m is under 0.01 eV. No transition at that point up to 3.0 eV higher has a mean Kane energy of 1 eV.", "Some polarisation reaches 1 per μm at 1.29 eV, and each has done so by 1.69 eV. But they don't all reach it at once until 2.02 eV.", "Up to 8 eV, the mean ε₂, smoothed by 0.1 eV, has 5 peaks, of which the lowest in energy and the most prominent are 0.56 at 1.4 eV, 0.84 at 2.1 eV, 4.4 at 4.9 eV and 3.9 at 6.3 eV.", "Light of 589 nm lies above the direct gap, so the index there is the real part of a complex one, which we haven't tested and which can change fast with the wavelength. The mean index doesn't rise from 656 nm to 486, where it is 2.35 and 2.23, so it has no Abbe number.", "Sunlight (AM1.5G) offers 44.6 mA/cm² above the band gap of 1.08 eV, of which a film 500 nm thick on a mirror, with no reflection at its front, absorbs 28.4. With only the radiative loss of a perfect absorber with that gap, a film's efficiency would be 20.3%.", "HSE06 can hold up moments and open a false gap in a compound of a 4d or 5d metal that is really a metal, as many ruthenates and molybdates are.", "The remaining notes are on the crystal's structure and ground state.", "The crystal's relaxation began in space group R-3m with 20 atoms in the primitive cell, and didn't keep that symmetry.", "Another structure of this formula, one from Alexandria in space group R-3m, lies 69 meV per atom below the crystal.", "The lowest calculated mixture of competing phases rests on the fitted energy of W, with which that metal's compounds are usually off by 0.1 eV for each of its atoms, and seldom by over 0.3. Alloys and other metal-rich compounds of W are left out in r²SCAN+U, and one of them might lower the mixture."]}, "run_times": {"this_property": ["HSE06 single point with band energies, 2 runs (40 atoms, 12 k-points, bands at 5 k-points, spin-polarised): 60 to 68 s each on 32 vCPUs (AMD EPYC).", "PBEsol+U single point, 2 runs (40 atoms, 9 k-points, spin-polarised): 19 to 20 s each on 4 vCPUs (AMD EPYC).", "PBEsol+U search for the lowest filling of the orbitals (40 atoms, 9 k-points, spin-polarised, light settings): 3.4 min on 4 vCPUs (AMD EPYC).", "r²SCAN+U single point with independent-particle optics (40 atoms, 100 k-points, 365 bands, k·p interpolation between the k-points, spin-polarised): 4.5 min on 16 vCPUs (AMD EPYC).", "r²SCAN+U single point with independent-particle optics (40 atoms, 100 k-points, 1 k-point for the optics, 132 empty bands, spin-polarised): 3.1 min on 16 vCPUs (AMD EPYC).", "Together these used 3.5 vCPU-hours."]}}